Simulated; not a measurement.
{"series": "Selective deposition: a layer of SiMe₂(nBu)(NMe₂) [butyl(dimethylamino)dimethylsilane] on each surface", "what_changes": "the surface", "about": "These values are gathered from the members' own records, and the series may have further members that aren't given here. A pair of members is compared in the methods that have both. The methods disagree on it if two put it in opposite orders, each by more than any stated margin, and it's otherwise too close to tell if one is within that margin. Signs are counted likewise. A percentage is null where the mean size is within the margin. Agreement between methods doesn't show that they're right.", "quantities": [{"quantity": "the energy of adding the first molecule, in eV", "methods_and_checks": [{"for": ["amorphous Al₂O₃ with 7.2 OH per nm²", "amorphous HfO₂ with 6.7 OH per nm²", "amorphous SiO₂ with 4.1 OH per nm²", "methylated amorphous SiO₂ (a model of SiOCH), with 2.8 Si–CH₃ and 1.4 OH per nm²"], "about": "Plane-wave PAW DFT on slabs in the DFT code, with no zero-point terms. Learned potentials proposed the packings, r²SCAN+rVV10 relaxed them, and any other method is a single point on those. Each energy is that of its own equation, and the full layer is by our own criterion. A lower packing may exist. This method's transition states missed our check against measurements: r²SCAN+rVV10 put 18 of 19, mostly of small molecules on silicon and metals, lower against the gas than experiments do, and was off by 0.38 eV on average (76% of their mean size, or 3.7 decades in a rate at 250 °C), and rev-vdW-DF2 by 0.30 eV (59%). A second check judged r²SCAN+rVV10's mean errors by pass marks that we fixed beforehand. Its measurements are mostly of small molecules, and its desorptions mostly of weakly bound ones, near 200 K. The 55 free-energy barriers to desorption from metals were 22% off, mostly too high, which passes, but is no better than guessing one value for all (rev-vdW-DF2 was 30% off, mostly too low, and misses). Without Au and Ag r²SCAN+rVV10's error is 32%, which would miss. The 31 on bare oxides and graphite were 18% off, which passes (rev-vdW-DF2 was 29% off, and misses). The 20 prefactors of desorption were 1.5 decades off, mostly too high, which only just passes, but is no better than guessing one value for all. The 16 free-energy barriers to a first reaction on metals were 26% off, mostly too low, which misses (rev-vdW-DF2 was 26% off, mostly too low, and misses). The 14 free-energy barriers to a layer's decomposition on metals were 51% off, mostly too high, which misses, and is no better than guessing one value for all (rev-vdW-DF2 was 50% off, and misses). The worst was four times too high, in a perfect layer that left its fragments no free site, and 3 more layers gave no value. The 10 chances that a precursor reacts at a collision were 4.2 decades off, too high in 8, which misses, and is no better than guessing one value for all (rev-vdW-DF2 was 4.0 decades off, too high in 8, and misses). About half of those references are our estimates from the dose that saturates a face, whereas the calculation is for its best site. The 12 chances that H₂ or CH₄ reacts at a collision with a metal were 1.6 decades off, too high in 12, which passes (rev-vdW-DF2 was 1.0 decades off, too high in 10, and passes). The 43 full layers' densities were 27% off, which misses. On metals the outcome was right for 42 of 43 molecules that react on heating, and 18 of 27 that leave whole, which misses. Another 5 of its slowest cases hadn't ended. No rate was checked for a precursor of Mo, Ru or Hf, on a native oxide, or for any precursor on a layer. These are calculated steps on ideal slabs, and no forecast of whether or where a film grows, even where the methods agree. A rule that we built on such steps called 22 of 50 published cases of selective deposition rightly (44%), where always saying “no selectivity” gets 25."}, {"for": ["bare Cu(111)", "bare Mo(110)", "bare Ru(0001)", "bare TiN(100)", "bare W(110)"], "about": "Plane-wave PAW DFT on slabs in the DFT code, with no zero-point terms. Learned potentials proposed the packings, r²SCAN+rVV10 relaxed them, and any other method is a single point on those. Each energy is that of its own equation, and the full layer is by our own criterion. A lower packing may exist. This method's transition states missed our check against measurements: r²SCAN+rVV10 put 18 of 19, mostly of small molecules on silicon and metals, lower against the gas than experiments do, and was off by 0.38 eV on average (76% of their mean size, or 3.7 decades in a rate at 250 °C), and rev-vdW-DF2 by 0.30 eV (59%). A second check judged r²SCAN+rVV10's mean errors by pass marks that we fixed beforehand. Its measurements are mostly of small molecules, and its desorptions mostly of weakly bound ones, near 200 K. The 55 free-energy barriers to desorption from metals were 22% off, mostly too high, which passes, but is no better than guessing one value for all (rev-vdW-DF2 was 30% off, mostly too low, and misses). Without Au and Ag r²SCAN+rVV10's error is 32%, which would miss. The 31 on bare oxides and graphite were 18% off, which passes (rev-vdW-DF2 was 29% off, and misses). The 20 prefactors of desorption were 1.5 decades off, mostly too high, which only just passes, but is no better than guessing one value for all. The 16 free-energy barriers to a first reaction on metals were 26% off, mostly too low, which misses (rev-vdW-DF2 was 26% off, mostly too low, and misses). The 14 free-energy barriers to a layer's decomposition on metals were 51% off, mostly too high, which misses, and is no better than guessing one value for all (rev-vdW-DF2 was 50% off, and misses). The worst was four times too high, in a perfect layer that left its fragments no free site, and 3 more layers gave no value. The 10 chances that a precursor reacts at a collision were 4.2 decades off, too high in 8, which misses, and is no better than guessing one value for all (rev-vdW-DF2 was 4.0 decades off, too high in 8, and misses). About half of those references are our estimates from the dose that saturates a face, whereas the calculation is for its best site. The 12 chances that H₂ or CH₄ reacts at a collision with a metal were 1.6 decades off, too high in 12, which passes (rev-vdW-DF2 was 1.0 decades off, too high in 10, and passes). The 43 full layers' densities were 27% off, which misses. On metals the outcome was right for 42 of 43 molecules that react on heating, and 18 of 27 that leave whole, which misses. Another 5 of its slowest cases hadn't ended. No rate was checked for a precursor of Mo, Ru or Hf, on a native oxide, or for any precursor on a layer. The agreement is also counted without RPBE, for lack of a dispersion term. These are calculated steps on ideal slabs, and no forecast of whether or where a film grows, even where the methods agree. A rule that we built on such steps called 22 of 50 published cases of selective deposition rightly (44%), where always saying “no selectivity” gets 25."}], "members": [{"member": "amorphous Al₂O₃ with 7.2 OH per nm²", "note": "SiMe₂(nBu)(NMe₂) + H* → SiC₆H₁₅* + C₂H₇N, up to 2.7 per nm².", "r²SCAN+rVV10": -1.36, "rev-vdW-DF2": -1.24, "optB88-vdW": -1.49, "HSE06-D3(BJ)": -1.48, "ωB97M-V": -1.41}, {"member": "amorphous HfO₂ with 6.7 OH per nm²", "note": "SiMe₂(nBu)(NMe₂) + H* → SiC₆H₁₅* + C₂H₇N, up to 2.5 per nm².", "r²SCAN+rVV10": -1.43, "rev-vdW-DF2": -1.23, "optB88-vdW": -1.47, "HSE06-D3(BJ)": -1.57, "ωB97M-V": -1.49}, {"member": "amorphous SiO₂ with 4.1 OH per nm²", "note": "SiMe₂(nBu)(NMe₂) + H* → SiC₆H₁₅* + C₂H₇N, up to 2.1 per nm².", "r²SCAN+rVV10": -1.31, "rev-vdW-DF2": -1.19, "optB88-vdW": -1.46, "HSE06-D3(BJ)": -1.39, "ωB97M-V": -1.35}, {"member": "bare Cu(111)", "note": "SiMe₂(nBu)(NMe₂) → SiC₈H₂₀N* + ½ H₂ (scission of one of its C–H bonds), up to 1.3 per nm².", "r²SCAN+rVV10": -0.7, "rev-vdW-DF2": -0.22, "optB88-vdW": -0.32, "RPBE": 1.89}, {"member": "bare Mo(110)", "note": "SiMe₂(nBu)(NMe₂) → SiC₈H₂₀N* + ½ H₂ (scission of one of its C–H bonds), up to 2.0 per nm². Its own record lists a doubt.", "r²SCAN+rVV10": -1.95, "rev-vdW-DF2": -1.73, "optB88-vdW": -1.74, "RPBE": 0.48}, {"member": "bare Ru(0001)", "note": "SiMe₂(nBu)(NMe₂) → SiC₈H₂₀N* + ½ H₂ (scission of one of its C–H bonds), up to 1.9 per nm².", "r²SCAN+rVV10": -1.97, "rev-vdW-DF2": -1.59, "optB88-vdW": -1.58, "RPBE": 0.8}, {"member": "bare TiN(100)", "note": "SiMe₂(nBu)(NMe₂) → SiC₈H₂₀N* + ½ H₂ (scission of one of its C–H bonds on the face's metal atoms), up to 1.7 per nm². Its own record lists a doubt.", "r²SCAN+rVV10": -1.32, "rev-vdW-DF2": -0.94, "optB88-vdW": -1.22, "RPBE": 1.18}, {"member": "bare W(110)", "note": "SiMe₂(nBu)(NMe₂) → SiC₈H₂₀N* + ½ H₂ (scission of one of its C–H bonds), up to 2.0 per nm².", "r²SCAN+rVV10": -1.93, "rev-vdW-DF2": -1.65, "optB88-vdW": -1.64, "RPBE": 0.51}, {"member": "methylated amorphous SiO₂ (a model of SiOCH), with 2.8 Si–CH₃ and 1.4 OH per nm²", "note": "SiMe₂(nBu)(NMe₂) + H* → SiC₆H₁₅* + C₂H₇N, up to 0.7 per nm². Its own record lists a doubt.", "r²SCAN+rVV10": -1.28, "rev-vdW-DF2": -1.19, "optB88-vdW": -1.47, "HSE06-D3(BJ)": -1.42, "ωB97M-V": -1.35}], "agreement": {"margin": 0.03, "all methods but RPBE": {"on_each_member's_sign": {"agree": 9, "disagree": 0}, "on_each_pair's_order": {"agree": 25, "disagree": 2, "too_close_to_tell": 9}}, "all methods": {"on_each_member's_sign": {"agree": 4, "disagree": 5}, "on_each_pair's_order": {"agree": 25, "disagree": 2, "too_close_to_tell": 9}}, "rev-vdW-DF2 against r²SCAN+rVV10": {"on_each_member's_sign": {"agree": 9, "disagree": 0}, "on_each_pair's_order": {"agree": 29, "disagree": 2, "too_close_to_tell": 5}, "mean_difference": 0.252, "mean_absolute_difference_as_percent_of_the_mean_size": 17.1, "mean_absolute_difference_in_changes_between_members_as_percent_of_their_mean_size": 34.8}, "optB88-vdW against r²SCAN+rVV10": {"on_each_member's_sign": {"agree": 9, "disagree": 0}, "on_each_pair's_order": {"agree": 25, "disagree": 2, "too_close_to_tell": 9}, "mean_difference": 0.0956, "mean_absolute_difference_as_percent_of_the_mean_size": 14.2, "mean_absolute_difference_in_changes_between_members_as_percent_of_their_mean_size": 59.2}, "HSE06-D3(BJ) against r²SCAN+rVV10": {"on_each_member's_sign": {"agree": 4, "disagree": 0}, "on_each_pair's_order": {"agree": 5, "disagree": 0, "too_close_to_tell": 1}, "mean_difference": -0.12, "mean_absolute_difference_as_percent_of_the_mean_size": 8.9, "mean_absolute_difference_in_changes_between_members_as_percent_of_their_mean_size": 40.0}, "ωB97M-V against r²SCAN+rVV10": {"on_each_member's_sign": {"agree": 4, "disagree": 0}, "on_each_pair's_order": {"agree": 5, "disagree": 0, "too_close_to_tell": 1}, "mean_difference": -0.055, "mean_absolute_difference_as_percent_of_the_mean_size": 4.1, "mean_absolute_difference_in_changes_between_members_as_percent_of_their_mean_size": 20.0}, "RPBE against r²SCAN+rVV10": {"on_each_member's_sign": {"agree": 0, "disagree": 5}, "on_each_pair's_order": {"agree": 7, "disagree": 1, "too_close_to_tell": 2}, "mean_difference": 2.55, "mean_absolute_difference_as_percent_of_the_mean_size": 161.8, "mean_absolute_difference_in_changes_between_members_as_percent_of_their_mean_size": 26.2}}}, {"quantity": "the mean energy of adding a molecule, up to the full layer, in eV", "methods_and_checks": [{"for": ["amorphous Al₂O₃ with 7.2 OH per nm²", "amorphous HfO₂ with 6.7 OH per nm²", "amorphous SiO₂ with 4.1 OH per nm²", "methylated amorphous SiO₂ (a model of SiOCH), with 2.8 Si–CH₃ and 1.4 OH per nm²"], "about": "Plane-wave PAW DFT on slabs in the DFT code, with no zero-point terms. Learned potentials proposed the packings, r²SCAN+rVV10 relaxed them, and any other method is a single point on those. Each energy is that of its own equation, and the full layer is by our own criterion. A lower packing may exist. This method's transition states missed our check against measurements: r²SCAN+rVV10 put 18 of 19, mostly of small molecules on silicon and metals, lower against the gas than experiments do, and was off by 0.38 eV on average (76% of their mean size, or 3.7 decades in a rate at 250 °C), and rev-vdW-DF2 by 0.30 eV (59%). A second check judged r²SCAN+rVV10's mean errors by pass marks that we fixed beforehand. Its measurements are mostly of small molecules, and its desorptions mostly of weakly bound ones, near 200 K. The 55 free-energy barriers to desorption from metals were 22% off, mostly too high, which passes, but is no better than guessing one value for all (rev-vdW-DF2 was 30% off, mostly too low, and misses). Without Au and Ag r²SCAN+rVV10's error is 32%, which would miss. The 31 on bare oxides and graphite were 18% off, which passes (rev-vdW-DF2 was 29% off, and misses). The 20 prefactors of desorption were 1.5 decades off, mostly too high, which only just passes, but is no better than guessing one value for all. The 16 free-energy barriers to a first reaction on metals were 26% off, mostly too low, which misses (rev-vdW-DF2 was 26% off, mostly too low, and misses). The 14 free-energy barriers to a layer's decomposition on metals were 51% off, mostly too high, which misses, and is no better than guessing one value for all (rev-vdW-DF2 was 50% off, and misses). The worst was four times too high, in a perfect layer that left its fragments no free site, and 3 more layers gave no value. The 10 chances that a precursor reacts at a collision were 4.2 decades off, too high in 8, which misses, and is no better than guessing one value for all (rev-vdW-DF2 was 4.0 decades off, too high in 8, and misses). About half of those references are our estimates from the dose that saturates a face, whereas the calculation is for its best site. The 12 chances that H₂ or CH₄ reacts at a collision with a metal were 1.6 decades off, too high in 12, which passes (rev-vdW-DF2 was 1.0 decades off, too high in 10, and passes). The 43 full layers' densities were 27% off, which misses. On metals the outcome was right for 42 of 43 molecules that react on heating, and 18 of 27 that leave whole, which misses. Another 5 of its slowest cases hadn't ended. No rate was checked for a precursor of Mo, Ru or Hf, on a native oxide, or for any precursor on a layer. These are calculated steps on ideal slabs, and no forecast of whether or where a film grows, even where the methods agree. A rule that we built on such steps called 22 of 50 published cases of selective deposition rightly (44%), where always saying “no selectivity” gets 25."}, {"for": ["bare Cu(111)", "bare Mo(110)", "bare Ru(0001)", "bare TiN(100)", "bare W(110)"], "about": "Plane-wave PAW DFT on slabs in the DFT code, with no zero-point terms. Learned potentials proposed the packings, r²SCAN+rVV10 relaxed them, and any other method is a single point on those. Each energy is that of its own equation, and the full layer is by our own criterion. A lower packing may exist. This method's transition states missed our check against measurements: r²SCAN+rVV10 put 18 of 19, mostly of small molecules on silicon and metals, lower against the gas than experiments do, and was off by 0.38 eV on average (76% of their mean size, or 3.7 decades in a rate at 250 °C), and rev-vdW-DF2 by 0.30 eV (59%). A second check judged r²SCAN+rVV10's mean errors by pass marks that we fixed beforehand. Its measurements are mostly of small molecules, and its desorptions mostly of weakly bound ones, near 200 K. The 55 free-energy barriers to desorption from metals were 22% off, mostly too high, which passes, but is no better than guessing one value for all (rev-vdW-DF2 was 30% off, mostly too low, and misses). Without Au and Ag r²SCAN+rVV10's error is 32%, which would miss. The 31 on bare oxides and graphite were 18% off, which passes (rev-vdW-DF2 was 29% off, and misses). The 20 prefactors of desorption were 1.5 decades off, mostly too high, which only just passes, but is no better than guessing one value for all. The 16 free-energy barriers to a first reaction on metals were 26% off, mostly too low, which misses (rev-vdW-DF2 was 26% off, mostly too low, and misses). The 14 free-energy barriers to a layer's decomposition on metals were 51% off, mostly too high, which misses, and is no better than guessing one value for all (rev-vdW-DF2 was 50% off, and misses). The worst was four times too high, in a perfect layer that left its fragments no free site, and 3 more layers gave no value. The 10 chances that a precursor reacts at a collision were 4.2 decades off, too high in 8, which misses, and is no better than guessing one value for all (rev-vdW-DF2 was 4.0 decades off, too high in 8, and misses). About half of those references are our estimates from the dose that saturates a face, whereas the calculation is for its best site. The 12 chances that H₂ or CH₄ reacts at a collision with a metal were 1.6 decades off, too high in 12, which passes (rev-vdW-DF2 was 1.0 decades off, too high in 10, and passes). The 43 full layers' densities were 27% off, which misses. On metals the outcome was right for 42 of 43 molecules that react on heating, and 18 of 27 that leave whole, which misses. Another 5 of its slowest cases hadn't ended. No rate was checked for a precursor of Mo, Ru or Hf, on a native oxide, or for any precursor on a layer. The agreement is also counted without RPBE, for lack of a dispersion term. These are calculated steps on ideal slabs, and no forecast of whether or where a film grows, even where the methods agree. A rule that we built on such steps called 22 of 50 published cases of selective deposition rightly (44%), where always saying “no selectivity” gets 25."}], "members": [{"member": "amorphous Al₂O₃ with 7.2 OH per nm²", "note": "SiMe₂(nBu)(NMe₂) + H* → SiC₆H₁₅* + C₂H₇N, up to 2.7 per nm².", "r²SCAN+rVV10": -1.22, "rev-vdW-DF2": -1.1, "optB88-vdW": -1.37, "HSE06-D3(BJ)": -1.33, "ωB97M-V": -1.3}, {"member": "amorphous HfO₂ with 6.7 OH per nm²", "note": "SiMe₂(nBu)(NMe₂) + H* → SiC₆H₁₅* + C₂H₇N, up to 2.5 per nm².", "r²SCAN+rVV10": -1.18, "rev-vdW-DF2": -1.01, "optB88-vdW": -1.28, "HSE06-D3(BJ)": -1.33, "ωB97M-V": -1.27}, {"member": "amorphous SiO₂ with 4.1 OH per nm²", "note": "SiMe₂(nBu)(NMe₂) + H* → SiC₆H₁₅* + C₂H₇N, up to 2.1 per nm².", "r²SCAN+rVV10": -1.22, "rev-vdW-DF2": -1.12, "optB88-vdW": -1.41, "HSE06-D3(BJ)": -1.29, "ωB97M-V": -1.3}, {"member": "bare Cu(111)", "note": "SiMe₂(nBu)(NMe₂) → SiC₈H₂₀N* + ½ H₂ (scission of one of its C–H bonds), up to 1.3 per nm².", "r²SCAN+rVV10": -0.71, "rev-vdW-DF2": -0.27, "optB88-vdW": -0.43, "RPBE": 2.02}, {"member": "bare Mo(110)", "note": "SiMe₂(nBu)(NMe₂) → SiC₈H₂₀N* + ½ H₂ (scission of one of its C–H bonds), up to 2.0 per nm². Its own record lists a doubt.", "r²SCAN+rVV10": -1.5, "rev-vdW-DF2": -1.32, "optB88-vdW": -1.43, "RPBE": 1.03}, {"member": "bare Ru(0001)", "note": "SiMe₂(nBu)(NMe₂) → SiC₈H₂₀N* + ½ H₂ (scission of one of its C–H bonds), up to 1.9 per nm².", "r²SCAN+rVV10": -1.54, "rev-vdW-DF2": -1.23, "optB88-vdW": -1.28, "RPBE": 1.16}, {"member": "bare TiN(100)", "note": "SiMe₂(nBu)(NMe₂) → SiC₈H₂₀N* + ½ H₂ (scission of one of its C–H bonds on the face's metal atoms), up to 1.7 per nm². Its own record lists a doubt.", "r²SCAN+rVV10": -1.23, "rev-vdW-DF2": -0.88, "optB88-vdW": -1.22, "RPBE": 1.48}, {"member": "bare W(110)", "note": "SiMe₂(nBu)(NMe₂) → SiC₈H₂₀N* + ½ H₂ (scission of one of its C–H bonds), up to 2.0 per nm².", "r²SCAN+rVV10": -1.53, "rev-vdW-DF2": -1.3, "optB88-vdW": -1.37, "RPBE": 0.94}, {"member": "methylated amorphous SiO₂ (a model of SiOCH), with 2.8 Si–CH₃ and 1.4 OH per nm²", "note": "SiMe₂(nBu)(NMe₂) + H* → SiC₆H₁₅* + C₂H₇N, up to 0.7 per nm². Its own record lists a doubt.", "r²SCAN+rVV10": -1.28, "rev-vdW-DF2": -1.19, "optB88-vdW": -1.47, "HSE06-D3(BJ)": -1.42, "ωB97M-V": -1.35}], "agreement": {"margin": 0.03, "all methods but RPBE": {"on_each_member's_sign": {"agree": 9, "disagree": 0}, "on_each_pair's_order": {"agree": 18, "disagree": 10, "too_close_to_tell": 8}}, "all methods": {"on_each_member's_sign": {"agree": 4, "disagree": 5}, "on_each_pair's_order": {"agree": 18, "disagree": 11, "too_close_to_tell": 7}}, "rev-vdW-DF2 against r²SCAN+rVV10": {"on_each_member's_sign": {"agree": 9, "disagree": 0}, "on_each_pair's_order": {"agree": 29, "disagree": 2, "too_close_to_tell": 5}, "mean_difference": 0.221, "mean_absolute_difference_as_percent_of_the_mean_size": 17.4, "mean_absolute_difference_in_changes_between_members_as_percent_of_their_mean_size": 51.9}, "optB88-vdW against r²SCAN+rVV10": {"on_each_member's_sign": {"agree": 9, "disagree": 0}, "on_each_pair's_order": {"agree": 20, "disagree": 8, "too_close_to_tell": 8}, "mean_difference": 0.0167, "mean_absolute_difference_as_percent_of_the_mean_size": 12.4, "mean_absolute_difference_in_changes_between_members_as_percent_of_their_mean_size": 80.6}, "HSE06-D3(BJ) against r²SCAN+rVV10": {"on_each_member's_sign": {"agree": 4, "disagree": 0}, "on_each_pair's_order": {"agree": 3, "disagree": 1, "too_close_to_tell": 2}, "mean_difference": -0.118, "mean_absolute_difference_as_percent_of_the_mean_size": 9.6, "mean_absolute_difference_in_changes_between_members_as_percent_of_their_mean_size": 90.0}, "ωB97M-V against r²SCAN+rVV10": {"on_each_member's_sign": {"agree": 4, "disagree": 0}, "on_each_pair's_order": {"agree": 3, "disagree": 0, "too_close_to_tell": 3}, "mean_difference": -0.08, "mean_absolute_difference_as_percent_of_the_mean_size": 6.5, "mean_absolute_difference_in_changes_between_members_as_percent_of_their_mean_size": 20.0}, "RPBE against r²SCAN+rVV10": {"on_each_member's_sign": {"agree": 0, "disagree": 5}, "on_each_pair's_order": {"agree": 7, "disagree": 1, "too_close_to_tell": 2}, "mean_difference": 2.63, "mean_absolute_difference_as_percent_of_the_mean_size": 201.8, "mean_absolute_difference_in_changes_between_members_as_percent_of_their_mean_size": 35.7}}}]}